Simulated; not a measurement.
{"series": "H, at the dangling bond that H176 leaves in a stack of Si₃N₄ on the polar faces of Al₀.₂₅Ga₀.₇₅N, and in stacks of the same bonding, by the channel's share of Al", "what_changes": "the channel's share of Al", "about": "These values are gathered from the members' own records, and the series may have further members that aren't given here. A pair of members is compared in the methods that have both. The methods disagree on it if two put it in opposite orders, each by more than any stated margin, and it's otherwise too close to tell if one is within that margin. Signs are counted likewise. A percentage is null where the mean size is within the margin. Agreement between methods doesn't show that they're right.", "quantities": [{"quantity": "the binding energy against the free atoms or radicals, in eV, with the Fermi level at mid-gap in the material that each member names", "methods_and_checks": [{"for": ["0%: a dangling bond on N, backed by two Si, with GaN"], "about": "Plane-wave PAW DFT, with waves that fade out about a cutoff of 510 eV and end at 561, the one k-point (¼, ¼, ¼) and 0.01 eV of Gaussian smearing. The meta-GGA r²SCAN and the screened hybrid HSE06 each relaxed all the atoms, at a fixed lattice. The learned potential PET-MAD proposed the forms. Each defect is in its lowest held charge, and a group such as OH is whole unless a note says otherwise. A layer's band edges are calculated apart, in the same functional on a k-mesh, and lined up by the potential at its inner atoms. They are the bulk material's, and lack a thin layer's confinement, though a monolayer's are those of the lone sheet. A crystal's have r²SCAN's shift from spin–orbit coupling, which nothing else has, and a glass's lie in the tails of its bands. Against 10 measured activation energies of H₂'s reaction with dangling bonds and of the H's loss, with zero-point terms, HSE06 was 0.35 eV off on average (16% of their size). That missed our marks, but beat predicting no change between like cases. The others' mean misses were: HISS 0.36 eV (17%), r²SCAN 0.39 eV (18%). At the Si and Ge of a channel, its barriers counted from H₂ in the gas were on average 0.33 eV too low (21%), and its energies to free an H atom 0.48 eV too high (18%). Some of the measured barriers count from H₂ dissolved in the oxide, which could move that first error by 0.1 eV (6%) either way. Those are all in Si, SiGe, SiC or SiO₂, and no other material's, passivant's or step's energy was checked. r²SCAN's anharmonic X–H stretches were on average 2.6% from 12 measured ones, some of them on free surfaces. That failed our check, as it did no better between like cases than predicting no change. Against 10 measured levels of dangling bonds at Si and SiC under SiO₂, HSE06 was 0.58 eV off on average (28% of the gap). That failed our check, as it did no better between like cases than predicting no change. On Si its +1/0 levels were on average 0.31 eV too low (28%), and its 0/−1 levels 0.13 eV too high (12%). On SiC those of a C adatom over a second-layer C, which may not be the measured centre, were 2.01 eV too high (62%). On the hollow site, which was tried afterwards, its +1/0 level was 0.43 eV too low (13%), and its 0/−1 level 0.92 eV too high (28%). Against 46 measured levels of main-group defects in bulk crystals, placed in the middle of such stacks' channels, HSE06 gave a value for 43, and was 0.13 eV off on average (7% of the gap). That missed our marks, but beat predicting no change between like cases. Against 24 measured levels of transition metals placed likewise, HSE06 was 0.18 eV off on average (13% of the gap). That passed our check. Against 9 measured levels in insulators, which are less surely assigned, HSE06 gave a value for 7, and was 0.54 eV off on average (8% of the insulator's calculated gap), mostly too low. That missed our marks, but beat predicting no change between like cases. Against 36 measured valence offsets at insulators, HSE06 was 0.73 eV off on average (36% of their size), mostly too low. That missed our marks, but beat predicting no change between like cases. HSE06's isotropic hyperfine couplings were a median of 22% from 9 measured ones. That missed our marks, but beat predicting no change between like cases. For Si₃N₄ on the polar faces of GaN, the HSE06 barrier for holes from amorphous Si₃N₄ into GaN, at its (0001) face, is 0.10 eV (23%) over the median of 4 laboratories' measurements, which span 1.6 eV. For Si₃N₄ on the polar faces of GaN, the HSE06 barrier for holes from GaN into amorphous Si₃N₄, at its (000-1) face, is 0.51 eV (11% of the latter layer's calculated gap) under the median of 2 laboratories' measurements. At the nitride's K centre (a dangling bond on Si with three N behind it), HSE06 had the neutral's spin on that Si, as measured, at 6 of 6 sites, and the measured negative U at 2 of 6 sites (with no value at 1). The mean of its two levels was 1.22 eV too low (27% of the gap). This is no independent check. "}, {"for": ["25%: a dangling bond on N, backed by two Si, with Al₀.₂₅Ga₀.₇₅N"], "about": "Plane-wave PAW DFT, with waves that fade out about a cutoff of 510 eV and end at 561, the one k-point (¼, ¼, ¼) and 0.01 eV of Gaussian smearing. The meta-GGA r²SCAN and the screened hybrid HSE06 each relaxed all the atoms, at a fixed lattice. The learned potential PET-MAD proposed the forms. Each defect is in its lowest held charge, and a group such as OH is whole unless a note says otherwise. A layer's band edges are calculated apart, in the same functional on a k-mesh, and lined up by the potential at its inner atoms. They are the bulk material's, and lack a thin layer's confinement, though a monolayer's are those of the lone sheet. A crystal's have r²SCAN's shift from spin–orbit coupling, which nothing else has, and a glass's lie in the tails of its bands. Against 10 measured activation energies of H₂'s reaction with dangling bonds and of the H's loss, with zero-point terms, HSE06 was 0.35 eV off on average (16% of their size). That missed our marks, but beat predicting no change between like cases. The others' mean misses were: HISS 0.36 eV (17%), r²SCAN 0.39 eV (18%). At the Si and Ge of a channel, its barriers counted from H₂ in the gas were on average 0.33 eV too low (21%), and its energies to free an H atom 0.48 eV too high (18%). Some of the measured barriers count from H₂ dissolved in the oxide, which could move that first error by 0.1 eV (6%) either way. Those are all in Si, SiGe, SiC or SiO₂, and no other material's, passivant's or step's energy was checked. r²SCAN's anharmonic X–H stretches were on average 2.6% from 12 measured ones, some of them on free surfaces. That failed our check, as it did no better between like cases than predicting no change. Against 10 measured levels of dangling bonds at Si and SiC under SiO₂, HSE06 was 0.58 eV off on average (28% of the gap). That failed our check, as it did no better between like cases than predicting no change. On Si its +1/0 levels were on average 0.31 eV too low (28%), and its 0/−1 levels 0.13 eV too high (12%). On SiC those of a C adatom over a second-layer C, which may not be the measured centre, were 2.01 eV too high (62%). On the hollow site, which was tried afterwards, its +1/0 level was 0.43 eV too low (13%), and its 0/−1 level 0.92 eV too high (28%). Against 46 measured levels of main-group defects in bulk crystals, placed in the middle of such stacks' channels, HSE06 gave a value for 43, and was 0.13 eV off on average (7% of the gap). That missed our marks, but beat predicting no change between like cases. Against 24 measured levels of transition metals placed likewise, HSE06 was 0.18 eV off on average (13% of the gap). That passed our check. Against 9 measured levels in insulators, which are less surely assigned, HSE06 gave a value for 7, and was 0.54 eV off on average (8% of the insulator's calculated gap), mostly too low. That missed our marks, but beat predicting no change between like cases. Against 36 measured valence offsets at insulators, HSE06 was 0.73 eV off on average (36% of their size), mostly too low. That missed our marks, but beat predicting no change between like cases. HSE06's isotropic hyperfine couplings were a median of 22% from 9 measured ones. That missed our marks, but beat predicting no change between like cases. For Si₃N₄ on the polar faces of Al₀.₂₅Ga₀.₇₅N, the HSE06 barrier for holes from Al₀.₂₅Ga₀.₇₅N into amorphous Si₃N₄, at its (0001) face, is 0.83 eV (19% of the latter layer's calculated gap) under one laboratory's measurement. For Si₃N₄ on the polar faces of Al₀.₂₅Ga₀.₇₅N, the HSE06 barrier for electrons from Al₀.₂₅Ga₀.₇₅N into amorphous Si₃N₄, at its (0001) face, is 0.70 eV (94%) over one laboratory's measurement. At the nitride's K centre (a dangling bond on Si with three N behind it), HSE06 had the neutral's spin on that Si, as measured, at 6 of 6 sites, and the measured negative U at 2 of 6 sites (with no value at 1). The mean of its two levels was 1.22 eV too low (27% of the gap). This is no independent check. "}], "members": [{"member": "0%: a dangling bond on N, backed by two Si, with GaN", "note": "At mid-gap HSE06 has the charge +1 when bare, and 0 with the passivant. At the valence edge the capped site is only metastable, as HSE06 puts it 3.53 eV over the bare defect and a separate proton. The energies given are the capped site's, and no form with the H as a proton beside the bare defect is counted.", "HSE06": 3.89, "HISS": 4.1, "r²SCAN": 4.1}, {"member": "25%: a dangling bond on N, backed by two Si, with Al₀.₂₅Ga₀.₇₅N", "note": "At mid-gap HSE06 has the charge +1 when bare, and 0 with the passivant. At the valence edge the capped site is only metastable, as HSE06 puts it 2.54 eV over the bare defect and a separate proton. The energies given are the capped site's, and no form with the H as a proton beside the bare defect is counted.", "HSE06": 3.9, "HISS": 4.1, "r²SCAN": 4.1}], "agreement": {"margin": 0.05, "all methods": {"on_each_member's_sign": {"agree": 2, "disagree": 0}, "on_each_pair's_order": {"agree": 0, "disagree": 0, "too_close_to_tell": 1}}, "HISS against HSE06": {"on_each_member's_sign": {"agree": 2, "disagree": 0}, "on_each_pair's_order": {"agree": 0, "disagree": 0, "too_close_to_tell": 1}, "mean_difference": 0.205, "mean_absolute_difference_as_percent_of_the_mean_size": 5.3, "mean_absolute_difference_in_changes_between_members_as_percent_of_their_mean_size": null}, "r²SCAN against HSE06": {"on_each_member's_sign": {"agree": 2, "disagree": 0}, "on_each_pair's_order": {"agree": 0, "disagree": 0, "too_close_to_tell": 1}, "mean_difference": 0.205, "mean_absolute_difference_as_percent_of_the_mean_size": 5.3, "mean_absolute_difference_in_changes_between_members_as_percent_of_their_mean_size": null}}}, {"quantity": "the energy that passivation takes up, in eV, with atoms exchanged with their elements and the Fermi level at mid-gap in the material that each member names", "methods_and_checks": [{"for": ["0%: a dangling bond on N, backed by two Si, with GaN"], "about": "Plane-wave PAW DFT, with waves that fade out about a cutoff of 510 eV and end at 561, the one k-point (¼, ¼, ¼) and 0.01 eV of Gaussian smearing. The meta-GGA r²SCAN and the screened hybrid HSE06 each relaxed all the atoms, at a fixed lattice. The learned potential PET-MAD proposed the forms. Each defect is in its lowest held charge, and a group such as OH is whole unless a note says otherwise. A layer's band edges are calculated apart, in the same functional on a k-mesh, and lined up by the potential at its inner atoms. They are the bulk material's, and lack a thin layer's confinement, though a monolayer's are those of the lone sheet. A crystal's have r²SCAN's shift from spin–orbit coupling, which nothing else has, and a glass's lie in the tails of its bands. Against 10 measured activation energies of H₂'s reaction with dangling bonds and of the H's loss, with zero-point terms, HSE06 was 0.35 eV off on average (16% of their size). That missed our marks, but beat predicting no change between like cases. The others' mean misses were: HISS 0.36 eV (17%), r²SCAN 0.39 eV (18%). At the Si and Ge of a channel, its barriers counted from H₂ in the gas were on average 0.33 eV too low (21%), and its energies to free an H atom 0.48 eV too high (18%). Some of the measured barriers count from H₂ dissolved in the oxide, which could move that first error by 0.1 eV (6%) either way. Those are all in Si, SiGe, SiC or SiO₂, and no other material's, passivant's or step's energy was checked. r²SCAN's anharmonic X–H stretches were on average 2.6% from 12 measured ones, some of them on free surfaces. That failed our check, as it did no better between like cases than predicting no change. Against 10 measured levels of dangling bonds at Si and SiC under SiO₂, HSE06 was 0.58 eV off on average (28% of the gap). That failed our check, as it did no better between like cases than predicting no change. On Si its +1/0 levels were on average 0.31 eV too low (28%), and its 0/−1 levels 0.13 eV too high (12%). On SiC those of a C adatom over a second-layer C, which may not be the measured centre, were 2.01 eV too high (62%). On the hollow site, which was tried afterwards, its +1/0 level was 0.43 eV too low (13%), and its 0/−1 level 0.92 eV too high (28%). Against 46 measured levels of main-group defects in bulk crystals, placed in the middle of such stacks' channels, HSE06 gave a value for 43, and was 0.13 eV off on average (7% of the gap). That missed our marks, but beat predicting no change between like cases. Against 24 measured levels of transition metals placed likewise, HSE06 was 0.18 eV off on average (13% of the gap). That passed our check. Against 9 measured levels in insulators, which are less surely assigned, HSE06 gave a value for 7, and was 0.54 eV off on average (8% of the insulator's calculated gap), mostly too low. That missed our marks, but beat predicting no change between like cases. Against 36 measured valence offsets at insulators, HSE06 was 0.73 eV off on average (36% of their size), mostly too low. That missed our marks, but beat predicting no change between like cases. HSE06's isotropic hyperfine couplings were a median of 22% from 9 measured ones. That missed our marks, but beat predicting no change between like cases. For Si₃N₄ on the polar faces of GaN, the HSE06 barrier for holes from amorphous Si₃N₄ into GaN, at its (0001) face, is 0.10 eV (23%) over the median of 4 laboratories' measurements, which span 1.6 eV. For Si₃N₄ on the polar faces of GaN, the HSE06 barrier for holes from GaN into amorphous Si₃N₄, at its (000-1) face, is 0.51 eV (11% of the latter layer's calculated gap) under the median of 2 laboratories' measurements. At the nitride's K centre (a dangling bond on Si with three N behind it), HSE06 had the neutral's spin on that Si, as measured, at 6 of 6 sites, and the measured negative U at 2 of 6 sites (with no value at 1). The mean of its two levels was 1.22 eV too low (27% of the gap). This is no independent check. "}, {"for": ["25%: a dangling bond on N, backed by two Si, with Al₀.₂₅Ga₀.₇₅N"], "about": "Plane-wave PAW DFT, with waves that fade out about a cutoff of 510 eV and end at 561, the one k-point (¼, ¼, ¼) and 0.01 eV of Gaussian smearing. The meta-GGA r²SCAN and the screened hybrid HSE06 each relaxed all the atoms, at a fixed lattice. The learned potential PET-MAD proposed the forms. Each defect is in its lowest held charge, and a group such as OH is whole unless a note says otherwise. A layer's band edges are calculated apart, in the same functional on a k-mesh, and lined up by the potential at its inner atoms. They are the bulk material's, and lack a thin layer's confinement, though a monolayer's are those of the lone sheet. A crystal's have r²SCAN's shift from spin–orbit coupling, which nothing else has, and a glass's lie in the tails of its bands. Against 10 measured activation energies of H₂'s reaction with dangling bonds and of the H's loss, with zero-point terms, HSE06 was 0.35 eV off on average (16% of their size). That missed our marks, but beat predicting no change between like cases. The others' mean misses were: HISS 0.36 eV (17%), r²SCAN 0.39 eV (18%). At the Si and Ge of a channel, its barriers counted from H₂ in the gas were on average 0.33 eV too low (21%), and its energies to free an H atom 0.48 eV too high (18%). Some of the measured barriers count from H₂ dissolved in the oxide, which could move that first error by 0.1 eV (6%) either way. Those are all in Si, SiGe, SiC or SiO₂, and no other material's, passivant's or step's energy was checked. r²SCAN's anharmonic X–H stretches were on average 2.6% from 12 measured ones, some of them on free surfaces. That failed our check, as it did no better between like cases than predicting no change. Against 10 measured levels of dangling bonds at Si and SiC under SiO₂, HSE06 was 0.58 eV off on average (28% of the gap). That failed our check, as it did no better between like cases than predicting no change. On Si its +1/0 levels were on average 0.31 eV too low (28%), and its 0/−1 levels 0.13 eV too high (12%). On SiC those of a C adatom over a second-layer C, which may not be the measured centre, were 2.01 eV too high (62%). On the hollow site, which was tried afterwards, its +1/0 level was 0.43 eV too low (13%), and its 0/−1 level 0.92 eV too high (28%). Against 46 measured levels of main-group defects in bulk crystals, placed in the middle of such stacks' channels, HSE06 gave a value for 43, and was 0.13 eV off on average (7% of the gap). That missed our marks, but beat predicting no change between like cases. Against 24 measured levels of transition metals placed likewise, HSE06 was 0.18 eV off on average (13% of the gap). That passed our check. Against 9 measured levels in insulators, which are less surely assigned, HSE06 gave a value for 7, and was 0.54 eV off on average (8% of the insulator's calculated gap), mostly too low. That missed our marks, but beat predicting no change between like cases. Against 36 measured valence offsets at insulators, HSE06 was 0.73 eV off on average (36% of their size), mostly too low. That missed our marks, but beat predicting no change between like cases. HSE06's isotropic hyperfine couplings were a median of 22% from 9 measured ones. That missed our marks, but beat predicting no change between like cases. For Si₃N₄ on the polar faces of Al₀.₂₅Ga₀.₇₅N, the HSE06 barrier for holes from Al₀.₂₅Ga₀.₇₅N into amorphous Si₃N₄, at its (0001) face, is 0.83 eV (19% of the latter layer's calculated gap) under one laboratory's measurement. For Si₃N₄ on the polar faces of Al₀.₂₅Ga₀.₇₅N, the HSE06 barrier for electrons from Al₀.₂₅Ga₀.₇₅N into amorphous Si₃N₄, at its (0001) face, is 0.70 eV (94%) over one laboratory's measurement. At the nitride's K centre (a dangling bond on Si with three N behind it), HSE06 had the neutral's spin on that Si, as measured, at 6 of 6 sites, and the measured negative U at 2 of 6 sites (with no value at 1). The mean of its two levels was 1.22 eV too low (27% of the gap). This is no independent check. "}], "members": [{"member": "0%: a dangling bond on N, backed by two Si, with GaN", "note": "At mid-gap HSE06 has the charge +1 when bare, and 0 with the passivant. At the valence edge the capped site is only metastable, as HSE06 puts it 3.53 eV over the bare defect and a separate proton. The energies given are the capped site's, and no form with the H as a proton beside the bare defect is counted.", "HSE06": -1.62, "HISS": -1.83, "r²SCAN": -1.77}, {"member": "25%: a dangling bond on N, backed by two Si, with Al₀.₂₅Ga₀.₇₅N", "note": "At mid-gap HSE06 has the charge +1 when bare, and 0 with the passivant. At the valence edge the capped site is only metastable, as HSE06 puts it 2.54 eV over the bare defect and a separate proton. The energies given are the capped site's, and no form with the H as a proton beside the bare defect is counted.", "HSE06": -1.64, "HISS": -1.84, "r²SCAN": -1.76}], "agreement": {"margin": 0.05, "all methods": {"on_each_member's_sign": {"agree": 2, "disagree": 0}, "on_each_pair's_order": {"agree": 0, "disagree": 0, "too_close_to_tell": 1}}, "HISS against HSE06": {"on_each_member's_sign": {"agree": 2, "disagree": 0}, "on_each_pair's_order": {"agree": 0, "disagree": 0, "too_close_to_tell": 1}, "mean_difference": -0.205, "mean_absolute_difference_as_percent_of_the_mean_size": 12.6, "mean_absolute_difference_in_changes_between_members_as_percent_of_their_mean_size": null}, "r²SCAN against HSE06": {"on_each_member's_sign": {"agree": 2, "disagree": 0}, "on_each_pair's_order": {"agree": 0, "disagree": 0, "too_close_to_tell": 1}, "mean_difference": -0.135, "mean_absolute_difference_as_percent_of_the_mean_size": 8.3, "mean_absolute_difference_in_changes_between_members_as_percent_of_their_mean_size": null}}}]}